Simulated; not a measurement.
{"formula": "ZrPtGa", "space_group": "P-62c", "property": "Bader charges", "method": {"name": "r²SCAN, with Bader's analysis of the density", "program": "our DFT code", "known_error": "In our tests on over 100 crystals, our DFT code's and VASP's mean charges of an element differed by 0.01 e in the median, and by about 0.3 e at most, in perchlorates, where our DFT code's match a calculation with all the electrons."}, "notes": ["Sites are numbered by element in the order of the structure's list, and are given only where an element's atoms differ by 0.05 e or more.", "A Bader charge is not an oxidation state: in a salt it's usually smaller, and in an alloy it also counts how the atoms share the space.", "Our own script averages the atoms' charges, and gives any maximum of the density on a bond between two like atoms of a non-metal or metalloid to those atoms.", "Electrons between the atoms, as in an electride, count as an atom's unless the density has a maximum there.", "The values leave out spin–orbit coupling."], "values": {"mean_charges_e": {"Zr": 1.76, "Pt": -1.87, "Ga": 0.11}, "charges_of_unlike_sites_e": {"Pt1": -1.65, "Pt2": -1.98}, "mean_basin_volumes_Å3": {"Zr": 13.5, "Pt": 23.9, "Ga": 15.2}}, "structure": {"cell": {"a": 7.156, "c": 7.122}, "sites": [["Zr", "6h", 0.0219, 0.4087, 0.25], ["Pt", "2b", 0, 0, 0.25], ["Pt", "4f", "1/3", "2/3", 0.5316], ["Ga", "6g", 0.7332, 0, 0]], "relaxed_in": "r²SCAN", "starting_structure": "a calculated one from the Materials Project"}, "ground_state": {"method": "r²SCAN", "program": "our DFT code", "energy_above_hull_meV_per_atom": 0, "magnetic_order": "none"}, "notes_on_the_results": {"notes": ["The remaining notes are on the crystal's structure and ground state.", "Spin–orbit coupling takes the ground state's density of states at the Fermi level from 0.36 to 0.27 per eV per atom."]}, "run_times": {"this_property": ["Our DFT code, r²SCAN single point with Bader charges (18 atoms, 7×7×7 k-mesh): 70 s on 4 vCPUs (AMD EPYC)."]}}